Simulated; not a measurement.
{"formula": "Ni2PdF6", "space_group": "P4_2/mnm", "property": "orbital make-up of the electronic states", "method": {"name": "r²SCAN+U (U = 2.4 eV on Ni), with Löwdin's projections of the states", "program": "our DFT code", "known_error": "In our tests on eleven compounds of Cr to Ni, VASP's U, which acts on other orbitals than our DFT code's, gave the d states 1 to 9 points more of the valence edge, in one made the lowest empty state another band's, and moved the d states' centre up by up to 0.4 eV and the anion's p down by up to 0.6 in the five where those were compared, while another choice of orbitals often changes a share by 10 to 60% of itself."}, "notes": ["Our DFT code projects the states on free atoms' orbitals, made orthogonal by Löwdin's method, and our own script averages over energy, so counts and shares are approximate.", "A shell's centre is the mean energy of the middle 80% of its filled states, over all its element's atoms, and its marks are the means around their 10% and 90% points. Its count includes its share of the bonds, so a formally empty shell has one too.", "What a shell has below the lowest energy that is counted, as in the 2s bands of N, O and F, is left out, so its count can be short.", "Energies are from the valence-band top, and states are counted down to −12 eV. A shell may have gaps between its marks, so its centre is a mean and needn't be a level. Weight in a distant band can pull a mark far out, and the centre too.", "The U lowers the filled states of the shell that it acts on and raises the empty ones, so these figures depend on its size.", "The shares of the highest filled and the lowest empty state are means over any states that are degenerate with them. Those within 0.3 eV can differ, since a flatter band nearby can outweigh that state.", "The rest of the states lies in shells that aren't named, such as most elements' outer s, or in no orbital, as between the atoms. Most metals' empty p shells aren't projected on, so their neighbours' counts and shares take in part of that weight.", "The remaining notes are on the crystal's structure and ground state.", "r²SCAN+U can choose the wrong magnetic order, or give one to a crystal that really has none."], "caution": "The crystal's structure or ground state is in some doubt; see the notes after the results.", "values": {"filled_shells": {"Ni 3d": {"electrons_per_atom": 8.1, "centre_eV": -2.58, "lower_mark_eV": -5.7, "upper_mark_eV": -1.3}, "Pd 4d": {"electrons_per_atom": 8.3, "centre_eV": -1.59, "lower_mark_eV": -5.3, "upper_mark_eV": -0.3}, "F 2p": {"electrons_per_atom": 5.7, "centre_eV": -4.12, "lower_mark_eV": -6.0, "upper_mark_eV": -1.7}}, "shares_within_0.3_eV_of_the_valence_band_top_percent": {"Pd 4d": 52, "F 2p": 37, "Ni 3d": 8, "the rest": 3}, "shares_within_0.3_eV_of_the_conduction_band_bottom_percent": {"Pd 4d": 76, "F 2p": 19, "Ni 3d": 1, "the rest": 4}, "shares_of_the_highest_filled_state_percent": {"Pd 4d": 53, "F 2p": 39, "Ni 3d": 5, "the rest": 3}, "shares_of_the_lowest_empty_state_percent": {"Pd 4d": 77, "F 2p": 14, "Ni 3d": 2, "the rest": 7}}, "structure": {"cell": {"a": 4.788, "c": 9.483}, "sites": [["Ni", "4e", 0, 0, 0.3327], ["Pd", "2a", 0, 0, 0], ["F", "4f", 0.3166, 0.3166, 0], ["F", "8j", 0.296, 0.296, 0.3226]], "relaxed_in": "r²SCAN+U (U = 2.4 eV on Ni)", "starting_structure": "a calculated one from the Alexandria database"}, "ground_state": {"method": "r²SCAN+U", "program": "our DFT code", "energy_above_hull_meV_per_atom": 16, "magnetic_order": "antiferromagnetic"}, "notes_on_the_results": {"notes": ["The remaining notes are on the crystal's structure and ground state.", "The crystal has moments on Pd, which has no U, and in our tests on such compounds the gap in r²SCAN+U was typically a third of HSE06's."]}, "run_times": {"this_property": ["Our DFT code, r²SCAN+U single point with density of states (18 atoms, 108 k-points, 864-point k-mesh for the density of states, spin-polarised): 48 s on 16 vCPUs (AMD EPYC)."]}}